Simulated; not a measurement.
{"formula": "WAl5", "space_group": "P6_322", "property": "surface energy and work function", "of": {"face": "(1 0 -1 0)", "terminations": ["4 Al, with WAl3 at 1.41 Å beneath it as cut", "WAl3, with WAl3 at 1.39 Å beneath it as cut"]}, "method": {"name": "r²SCAN on a slab", "program": "dft", "known_error": "In our r²SCAN tests, work functions were 0.2 eV too low on average and up to 0.7 (37 faces of 16 crystals), and five elements' mean surface energies within 21% of measurement; compounds' are untested."}, "notes": ["The surface stress is rough: in our test on one face of a metal, it went from 0.8 to 1.9 N/m with the mesh and the thickness.", "The cut breaks 39.5 Al–Al (2.73 to 2.84 Å) and 16.3 W–Al (2.73 to 2.81 Å) bonds per nm², for the two new faces together.", "The slab's two sides differ, so its energy and stress are their means, and any pair of numbers is in the order of the terminations.", "The slab is bare and stoichiometric. A learned potential (PET-OMat) chose its cut and starting positions, from which r²SCAN relaxed it, with its middle held. A reconstruction may have been missed, and no other thickness was tried.", "The values leave out spin–orbit coupling."], "structure": {"cell": {"a": 4.869, "c": 8.831}, "sites": [["W", "2c", "1/3", "2/3", 0.25], ["Al", "2b", 0, 0, 0.25], ["Al", "2d", "1/3", "2/3", 0.75], ["Al", "6g", 0.6629, 0, 0]], "relaxed_in": "r²SCAN", "starting_structure": "a calculated one from the Materials Project", "slab": {"atoms": 36, "thickness_A": 12.6, "surface_cell": {"a": 4.87, "b": 8.83, "gamma": 90.0}}}, "values": {"mean_surface_energy_J_per_m2": 1.82, "work_function_eV": [3.83, 4.16], "mean_tensile_surface_stress_averaged_over_directions_N_per_m": 1.0, "outer_atoms_move_out_from_slab_middle_A": [{"Al": {"least": -0.26, "greatest": 0.04}}, {"Al": {"least": -0.22, "greatest": 0.03}, "W": -0.24}]}, "ground_state": {"method": "r²SCAN", "program": "dft", "energy_above_hull_meV_per_atom": 0, "magnetic_order": "none"}, "notes_on_the_results": {"notes": ["Another cut of this face gives 1.71 J/m²."]}, "run_times": {"this_property": ["The learned potential PET-OMat, screening and relaxations of candidate slabs, 3 runs (at most 112 atoms): from 26 s (1 face) to 2.6 min (14 faces) on 16 vCPUs (AMD EPYC), summing to 4.0 min.", "r²SCAN relaxation in a fixed cell, 4 runs (cell with vacuum): from 68 s (24 atoms, 64 k-points, 5 steps) to 4.1 min (36 atoms, 40 k-points, 5 steps) on 16 vCPUs, summing to 11 min.", "r²SCAN single point, 6 runs: from 12 s (12 atoms, 1,323 k-points) to 2.0 min (60 atoms, 49 k-points, cell with vacuum) on 16 vCPUs, summing to 5.5 min.", "r²SCAN single point (12 atoms, 1,152 k-points): 26 s on 4 vCPUs (Intel Xeon).", "Together these used 5.4 vCPU-hours.", "These runs were for 4 cuts of its faces together."]}}